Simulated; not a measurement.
{"formula": "SrNiPdGe2", "space_group": "I-4m2", "property": "optical response and colour of a metal", "method": {"name": "r²SCAN", "program": "dft", "known_error": "In our tests on 21 metals, its reflectance near 633 nm missed the measured one by 4 percentage points in the median, but by 19 to 28 in copper, TiN and AuAl₂, and in an earlier test by 38 in VN."}, "notes": ["The spectrum is that of independent particles, without local fields or spin–orbit coupling. The free electrons' damping isn't calculated, but taken as 0.1 eV. The transitions between bands are smeared by 0.1 eV, and their lifetimes, which would smooth peaks and dips, are left out.", "A reflectance is a flat surface's at normal incidence, and the colour is that of its mirror reflection in daylight. They and ε are means over polarisations. The film is free-standing and has that mean ε, and the sunlight is AM1.5G. The sphere is far smaller than the wavelength, and a value for a range is a mean over photon energy. The dip is the lowest clear local minimum from 390 to 750 nm, and its place is only rough.", "The lowest plasmon is taken as the first energy at which ε₁ rises through zero with an ε₂ under 2, or under 5 if that zero is sharp. The strongest peak of energy loss can lie far higher. Over 8 eV ε₁ often grazes zero, so the plasmon can be many eV wide, and another zero could have counted. Its energy hasn't been tested against measurement."], "values": {"unscreened_plasma_energy_of_free_electrons_eV": 5.22, "least_unscreened_plasma_energy_over_polarisations_eV": 5.11, "polarisation_of_plasmon_and_onset": "none, as they are those of the mean ε", "lowest_plasmon_eV": 13.98, "interband_onset_eV": null, "reflectance_percent": {"450 nm": 45, "550 nm": 37, "633 nm": 41, "650 nm": 44}, "permittivity_at_633_nm": {"ε1": -0.7, "ε2": 8.2}, "dip_in_reflectance": {"wavelength_nm": 570, "reflectance_percent": 36}, "interband_ε2": {"0.5 eV": 48, "0.75 eV": 22, "1 eV": 12, "1.25 eV": 10, "1.5 eV": 9.5, "2 eV": 7.8, "3 eV": 12, "5 eV": 6.2}, "plasmonic_quality_−ε1/ε2_at_633_nm": 0.09, "colour_CIELAB": {"L*": 68, "a*": 3, "b*": -8, "C*": 9}, "sunlight_absorbed_by_an_opaque_piece_percent": 43, "daylight_through_a_10_nm_film_percent": 42, "width_of_hyperbolic_range_eV": 0.0, "absorption_of_a_small_sphere_in_water_um2_per_um3": {"400 to 700 nm": 21, "700 to 1350 nm": 9.9}, "mean_interband_ε2_from_800_to_2500_nm": 18}, "structure": {"cell": {"a": 4.283, "c": 10.289}, "sites": [["Sr", "2a", 0, 0, 0], ["Ni", "2c", 0, 0.5, 0.25], ["Pd", "2d", 0, 0.5, 0.75], ["Ge", "4e", 0, 0, 0.3662]], "relaxed_in": "r²SCAN", "starting_structure": "a calculated one from the Alexandria database"}, "ground_state": {"method": "r²SCAN", "program": "dft", "energy_above_hull_meV_per_atom": 33, "magnetic_order": "none"}, "notes_on_the_results": {"notes": ["The free electrons' plasma energy is 5.22 eV (5.3 across c and 5.1 along c). The mean ε₁ first rises through zero at 2.00 eV, but with an ε₂ of 8.2 that is too damped to count as a plasmon. The lowest zero that is sharp, or has little loss, is the plasmon at 13.98 eV.", "Up to 8 eV, the mean ε₂ of the transitions between bands has local peaks of 13 at 2.6 eV and 7.1 at 4.7 eV. It is already over 1 at 0.3 eV, the lowest energy that is looked at, so no onset is given. A clear window, in which it stays under 1 just above the plasmon, is looked for only where the plasmon lies under 5 eV.", "Between 0.5 and 5 eV, a small sphere of it in water absorbs with its most prominent peak at 3.63 eV, where its cross-section for each volume is 68 μm² per μm³ and ε is −1.6 + 4.1i for the polarisation that absorbs most. The sphere's plasmon needs ε₁ near −3.5 and a small ε₂.", "From 5.48 eV to 6.31 eV, ε₁ is negative for one polarisation and positive for another, and that is the widest of several such stretches. But to count as hyperbolic it has to be larger in size than ε₂ in both, and no such range is 0.05 eV wide. Within that stretch it comes nearest at 5.87 eV, where ε is 1.1 + 6.5i across c and −0.97 + 6.2i along c."]}, "run_times": {"this_property": ["r²SCAN single point with independent-particle optics (5 atoms, 600 k-points, 83 bands, k·p interpolation between the k-points): 58 s on 4 vCPUs (AMD EPYC)."]}}